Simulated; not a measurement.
{"material": "amorphous SiO₂/largely crystalline HfO₂ with an oxide layer of Nd", "family": "dipole layers between amorphous silica and largely crystalline hafnia", "design": {"dopant": "Nd", "codopant": null, "share": 50}, "added_cations_1e14_per_cm2": {"Nd": 7.26}, "method": "Learned potentials made this structure. NEP89 quenched the two films, and PET-MAD relaxed them, and then, with every mass set to 25 u, melted the middle of the stack at 5000 K, held it at 3200 K for 4.5 ps, cooled it to 1400 K in 9 ps and then to 100 K, and relaxed it. r²SCAN in our DFT code at 500 eV (PAW, Γ point, dipole correction) then relaxed it for up to 12 steps, towards 0.12 eV/Å. Atoms tagged 0 stayed where the potentials put them, and those tagged 2 moved as one body. The undoped stacks' and crystalline oxides' values were calculated beforehand in our DFT code, with the same PAW files. A threshold shift is the vacuum step of a blank, which is the same stack with a layer of HfO₂, less this stack's. The learned potential is poor for open 4f shells, so it melted La in place of Nd, and only the DFT relaxation tells the two apart. There Nd is trivalent, with its 4f electrons held in the core, so their levels are left out of the gap.", "check_against_measurements": "This method missed its check: for six elements, differences between mean shifts were 0.32 V off, where 0.25 was allowed and predicting no change gives 0.44. That supports a large change's direction, and not its size. The other quantities are unchecked. No measured shift was compared for Nd.", "limits": "There is no silicon channel, gate metal or fixed charge, and the layer was put at the interface by hand. The potentials have no explicit long-range electrostatics. PET-MAD's energies favour large dipoles more than r²SCAN's do, so it probably exaggerates differences between layers. The slab's free faces can set its gap. The melt's height is fixed by an assumed volume for each oxide, which the added thickness mostly repeats.", "note": "This is one small glass. Its step scatters from glass to glass by 0.6 to 1.2 V, depending on the layer, so only the mean of many is a prediction. A state's shares are as our DFT code divides it among the atoms, and another division would give other shares.", "caution": "Some of these results are doubtful; see the notes after them.", "zero_of_the_shifts": "The blank only adds HfO₂ to HfO₂, which should shift nothing, yet its vacuum step lies 0.26 ± 0.05 V from that of the stack with no layer, for an unknown cause. So the zero of these shifts is unsure by about that much, and those from the blank were mostly more negative than the measured ones.", "threshold_shift_of_all_cells_V": {"mean": -0.508, "standard_error": 0.069, "cells": 127, "mean_from_the_stack_with_no_layer": -0.242}, "r2SCAN": {"vacuum_step_hafnia_less_silica_eV": -1.575, "slab_gap_eV": 3.742, "highest_filled_state_shares": {"O": 0.94, "Si": 0.0, "Hf": 0.04, "Nd": 0.02}, "lowest_empty_state_shares": {"O": 0.41, "Si": 0.0, "Hf": 0.59, "Nd": 0.0}, "threshold_shift_V": 0.224, "largest_force_left_eV_per_angstrom": 0.044, "dopants": {"Nd": {"effective_coordination_number": 5.21, "oxygen_bond_angstrom": 2.381, "share_of_its_oxygens_on_Si": 0.37, "share_of_its_oxygens_on_Hf": 0.52}}, "Si_O_Si_bridges": 45, "oxygens_on_one_Si": 7, "O_O_bonds": 0}, "structure_from_the_learned_potentials": {"cell_angstrom": [10.5, 10.5, 29.0], "elements": "O O O O Si O O Si O Si O Si O O O O O Si Si O O Si Si Si O Si O O O Si O O O Si Si O O O Si O Si O O Si O Si O O Si O O O O O Si O O O O O O Si O Si Si O O O Si O O Si O O Hf O O O O O Hf O Hf Hf O O O Hf Hf O Hf Hf O O Hf Hf O O O O O O O O O Hf O O Hf Hf O O O O O O O Hf O O O Hf Hf Hf O Hf Hf O O O Hf O O O Hf O O O Hf O Hf O Hf O O O O Nd Nd Nd O O Nd O O Nd Nd O O O O Nd O Nd", "tags": "11101010110011101010101001111111010100000111000000000001100111001111000111221212221211212222211111112212122121221211212111211122221221122111212211111111111111111111", "positions_angstrom": [[1.34, 6.748, 9.724], [7.85, 8.257, 9.58], [9.782, 2.168, 11.922], [5.884, 2.443, 5.375], [0.807, 1.719, 11.473], [0.564, 1.267, 5.29], [6.223, 0.565, 14.317], [8.22, 1.629, 8.175], [0.054, 5.341, 11.24], [4.062, 5.219, 10.204], [4.979, 0.571, 7.14], [3.121, 4.092, 7.558], [3.035, 8.201, 16.857], [0.656, 9.253, 9.621], [1.302, 7.991, 11.903], [8.508, 2.124, 5.135], [9.392, 9.16, 11.56], [9.2, 8.319, 5.752], [1.604, 8.129, 8.918], [8.0, 7.351, 5.146], [5.564, 1.04, 9.695], [5.835, 0.018, 8.393], [8.064, 8.28, 11.209], [1.862, 1.843, 8.652], [3.276, 1.653, 5.506], [4.48, 7.789, 8.91], [8.355, 1.954, 9.727], [3.227, 4.967, 8.87], [3.163, 1.623, 15.313], [1.448, 6.338, 11.464], [7.252, 1.912, 12.2], [8.385, 6.725, 11.612], [7.012, 6.582, 7.423], [9.028, 5.554, 10.697], [3.934, 6.487, 6.045], [3.137, 8.545, 9.396], [9.583, 1.3, 7.372], [5.411, 6.386, 5.35], [4.66, 1.943, 6.325], [0.157, 7.94, 5.103], [6.974, 6.236, 5.822], [1.065, 0.144, 11.832], [3.205, 1.92, 9.539], [8.367, 2.529, 11.214], [1.915, 0.639, 7.56], [9.534, 1.0, 5.768], [1.792, 3.168, 7.69], [2.84, 7.321, 5.185], [8.152, 7.243, 8.383], [7.395, 0.229, 7.987], [2.162, 9.77, 5.299], [4.149, 7.168, 7.486], [7.429, 4.682, 5.504], [3.195, 5.057, 6.27], [1.643, 8.293, 5.682], [4.35, 1.666, 11.943], [4.967, 6.577, 9.911], [9.048, 9.944, 5.501], [7.467, 2.858, 7.417], [8.836, 5.93, 9.139], [4.845, 3.794, 10.513], [6.977, 1.951, 13.85], [4.41, 3.12, 7.414], [1.981, 0.748, 5.915], [4.536, 2.136, 10.419], [0.749, 1.84, 9.83], [5.541, 8.996, 8.773], [1.66, 2.71, 12.392], [7.337, 3.072, 5.809], [9.196, 7.953, 7.355], [1.437, 8.235, 7.279], [0.475, 9.242, 11.242], [5.542, 7.02, 18.688], [9.384, 8.215, 17.667], [2.201, 0.546, 23.469], [0.448, 6.944, 23.893], [4.416, 0.749, 19.397], [2.204, 9.792, 21.885], [2.621, 5.744, 17.956], [5.702, 9.8, 21.882], [9.2, 0.547, 23.467], [5.701, 7.272, 22.082], [9.391, 1.226, 19.86], [5.701, 0.549, 23.466], [5.713, 4.239, 18.245], [6.487, 9.376, 17.849], [5.701, 2.022, 22.076], [9.274, 4.635, 19.67], [7.452, 8.386, 22.365], [7.452, 4.504, 23.838], [5.701, 5.799, 23.47], [0.453, 3.132, 22.367], [3.952, 4.503, 23.842], [1.733, 3.385, 18.147], [7.558, 7.667, 18.424], [0.821, 5.021, 17.201], [2.296, 0.047, 17.748], [0.586, 5.482, 19.585], [0.576, 0.277, 20.009], [1.442, 5.874, 13.166], [0.451, 4.502, 23.839], [9.202, 7.268, 22.073], [10.421, 2.965, 20.221], [7.454, 6.946, 23.892], [7.406, 8.577, 20.275], [7.452, 3.136, 22.365], [2.201, 7.265, 22.079], [6.001, 1.721, 17.208], [3.95, 8.384, 22.369], [2.433, 4.513, 19.694], [7.452, 9.754, 23.84], [0.45, 9.751, 23.836], [7.388, 3.435, 20.177], [2.201, 2.015, 22.078], [3.83, 5.943, 20.18], [7.38, 6.621, 16.707], [3.949, 6.945, 23.897], [5.918, 9.846, 19.767], [9.202, 2.018, 22.078], [0.643, 6.928, 16.185], [4.036, 8.814, 20.175], [2.473, 10.278, 19.728], [3.951, 3.135, 22.367], [5.794, 2.318, 19.05], [0.221, 10.093, 16.086], [3.543, 7.368, 18.687], [2.201, 5.795, 23.471], [5.701, 4.55, 21.884], [3.951, 1.695, 23.893], [3.953, 9.753, 23.842], [9.008, 7.136, 15.684], [7.45, 1.696, 23.891], [9.199, 9.795, 21.882], [9.41, 1.344, 17.941], [5.802, 5.308, 19.879], [9.202, 4.545, 21.881], [0.451, 1.693, 23.897], [1.726, 8.425, 19.19], [0.969, 8.74, 17.269], [5.963, 3.186, 14.103], [9.201, 5.798, 23.465], [4.104, 3.312, 20.198], [0.452, 8.381, 22.364], [2.204, 4.544, 21.886], [8.347, 2.123, 14.707], [9.427, 4.62, 17.671], [7.2, 0.894, 19.813], [2.964, 6.966, 14.731], [5.008, 9.948, 12.547], [10.265, 4.235, 13.563], [8.303, 4.158, 11.154], [8.378, 8.751, 14.937], [3.577, 3.263, 13.748], [6.769, 8.847, 11.899], [4.38, 5.235, 15.005], [1.107, 1.716, 16.596], [8.228, 0.13, 16.202], [4.083, 8.974, 14.322], [3.014, 5.628, 11.372], [1.052, 3.985, 15.523], [7.75, 6.019, 19.677], [4.436, 10.498, 16.197], [8.707, 5.463, 14.662], [6.476, 4.558, 15.937]]}, "structure_after_r2SCAN": {"cell_angstrom": [10.5, 10.5, 29.0], "elements": "O O O O Si O O Si O Si O Si O O O O O Si Si O O Si Si Si O Si O O O Si O O O Si Si O O O Si O Si O O Si O Si O O Si O O O O O Si O O O O O O Si O Si Si O O O Si O O Si O O Hf O O O O O Hf O Hf Hf O O O Hf Hf O Hf Hf O O Hf Hf O O O O O O O O O Hf O O Hf Hf O O O O O O O Hf O O O Hf Hf Hf O Hf Hf O O O Hf O O O Hf O O O Hf O Hf O Hf O O O O Nd Nd Nd O O Nd O O Nd Nd O O O O Nd O Nd", "tags": "11101010110011101010101001111111010100000111000000000001100111001111000111221212221211212222211111112212122121221211212111211122221221122111212211111111111111111111", "positions_angstrom": [[1.335, 6.762, 9.699], [7.867, 8.276, 9.552], [9.721, 2.142, 11.908], [5.884, 2.443, 5.375], [0.76, 1.725, 11.452], [0.564, 1.267, 5.29], [6.198, 0.682, 14.219], [8.22, 1.629, 8.175], [0.04, 5.325, 11.149], [4.076, 5.239, 10.169], [4.979, 0.571, 7.14], [3.121, 4.092, 7.558], [2.948, 8.378, 16.483], [0.663, 9.27, 9.618], [1.287, 7.991, 11.887], [8.508, 2.124, 5.135], [9.377, 9.174, 11.535], [9.2, 8.319, 5.752], [1.606, 8.15, 8.912], [8.0, 7.351, 5.146], [5.545, 1.026, 9.712], [5.835, 0.018, 8.393], [8.055, 8.291, 11.182], [1.862, 1.843, 8.652], [3.276, 1.653, 5.506], [4.482, 7.799, 8.902], [8.353, 1.97, 9.71], [3.213, 4.982, 8.857], [3.096, 1.841, 15.078], [1.429, 6.328, 11.41], [7.143, 1.938, 12.088], [8.386, 6.735, 11.565], [7.012, 6.582, 7.423], [9.005, 5.558, 10.656], [3.934, 6.487, 6.045], [3.141, 8.558, 9.383], [9.583, 1.3, 7.372], [5.411, 6.386, 5.35], [4.66, 1.943, 6.325], [0.157, 7.94, 5.103], [6.974, 6.236, 5.822], [1.031, 0.162, 11.836], [3.207, 1.938, 9.517], [8.327, 2.538, 11.186], [1.915, 0.639, 7.56], [9.534, 1.0, 5.768], [1.792, 3.168, 7.69], [2.84, 7.321, 5.185], [8.152, 7.243, 8.383], [7.395, 0.229, 7.987], [2.162, 9.77, 5.299], [4.149, 7.168, 7.486], [7.429, 4.682, 5.504], [3.195, 5.057, 6.27], [1.643, 8.293, 5.682], [4.291, 1.776, 11.916], [4.983, 6.587, 9.889], [9.048, 9.944, 5.501], [7.467, 2.858, 7.417], [8.816, 5.91, 9.101], [4.881, 3.822, 10.438], [6.877, 2.102, 13.735], [4.41, 3.12, 7.414], [1.981, 0.748, 5.915], [4.532, 2.179, 10.388], [0.733, 1.829, 9.811], [5.548, 8.996, 8.751], [1.578, 2.782, 12.314], [7.337, 3.072, 5.809], [9.196, 7.953, 7.355], [1.437, 8.235, 7.279], [0.46, 9.255, 11.238], [5.451, 7.2, 18.265], [9.304, 8.404, 17.284], [2.132, 0.768, 23.048], [0.38, 7.166, 23.472], [4.339, 0.962, 19.009], [2.136, 10.014, 21.464], [2.538, 5.91, 17.568], [5.633, 10.022, 21.46], [9.132, 0.769, 23.046], [5.633, 7.495, 21.661], [9.324, 1.439, 19.46], [5.632, 0.771, 23.045], [5.691, 4.422, 17.799], [6.426, 9.568, 17.429], [5.632, 2.245, 21.655], [9.174, 4.848, 19.255], [7.384, 8.608, 21.944], [7.383, 4.726, 23.417], [5.632, 6.021, 23.049], [0.384, 3.354, 21.946], [3.884, 4.725, 23.421], [1.635, 3.552, 17.788], [7.472, 7.85, 18.017], [0.737, 5.182, 16.828], [2.257, 0.214, 17.358], [0.5, 5.676, 19.168], [0.51, 0.486, 19.594], [1.399, 5.847, 13.072], [0.383, 4.724, 23.417], [9.133, 7.49, 21.651], [10.346, 3.182, 19.815], [7.386, 7.168, 23.471], [7.316, 8.779, 19.863], [7.384, 3.358, 21.943], [2.133, 7.487, 21.658], [5.943, 1.807, 16.864], [3.882, 8.606, 21.948], [2.35, 4.706, 19.289], [7.383, 9.976, 23.419], [0.381, 9.974, 23.415], [7.344, 3.63, 19.764], [2.133, 2.237, 21.656], [3.742, 6.146, 19.784], [7.269, 6.878, 16.282], [3.881, 7.167, 23.476], [5.852, 10.056, 19.345], [9.134, 2.24, 21.657], [0.587, 7.104, 15.814], [3.976, 9.013, 19.759], [2.407, 10.475, 19.33], [3.882, 3.357, 21.946], [5.743, 2.506, 18.637], [0.125, 10.305, 15.752], [3.456, 7.55, 18.294], [2.132, 6.017, 23.05], [5.632, 4.773, 21.462], [3.882, 1.917, 23.472], [3.884, 9.975, 23.421], [8.951, 7.285, 15.292], [7.382, 1.918, 23.47], [9.13, 10.018, 21.461], [9.345, 1.546, 17.55], [5.696, 5.494, 19.446], [9.134, 4.767, 21.46], [0.383, 1.915, 23.475], [1.645, 8.62, 18.812], [0.865, 8.926, 16.897], [5.84, 3.315, 13.915], [9.132, 6.02, 23.044], [4.066, 3.553, 19.774], [0.384, 8.603, 21.943], [2.135, 4.766, 21.465], [8.275, 2.298, 14.521], [9.319, 4.878, 17.268], [7.141, 1.088, 19.431], [2.885, 7.209, 14.402], [5.128, 10.147, 12.43], [10.158, 4.261, 13.362], [8.292, 4.168, 11.167], [8.397, 8.906, 14.539], [3.463, 3.474, 13.575], [6.727, 8.819, 11.818], [4.288, 5.485, 14.691], [1.071, 1.877, 16.261], [8.179, 0.263, 15.888], [4.003, 9.189, 14.046], [3.02, 5.632, 11.335], [0.936, 4.035, 15.223], [7.65, 6.222, 19.287], [4.329, 10.668, 15.924], [8.595, 5.579, 14.336], [6.355, 4.876, 15.554]]}, "notes_on_the_results": {"known_limit": "Where our DFT code holds a lanthanide's 4f shell in the core, it uses pslibrary's PAW files with an added f projector. That projector was set by agreement with VASP, so a repeat in VASP isn't wholly independent. "}, "run_times": ["melt and quench of 2 cells with the learned potential PET-MAD, 64 runs (164 atoms): 2,869 to 5,592 s each on 4 vCPUs (AMD EPYC, Intel Xeon).", "r²SCAN relaxation in our DFT code, 127 runs (164 atoms): 146 to 1,504 s each on 16 vCPUs (AMD EPYC, Intel Xeon).", "HSE06 single point in our DFT code, 4 runs (164 atoms): 504 to 680 s each on 16 vCPUs (AMD EPYC, Intel Xeon)."]}